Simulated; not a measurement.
{"formula": "BaPr2Ti3O10", "space_group": "Cmcm", "property": "electronic permittivity and Born charges", "method": {"name": "HSE06 perturbation theory, with the ions held, on the structure from r²SCAN", "program": "our DFT code", "known_error": "In our tests of HSE06 on 19 crystals without moments, the electronic permittivity was typically 2% from the measured one, and at worst 35% too low, but no tested crystal had 4f in the core."}, "notes": ["The indices and the reflectance, at normal incidence, hold well below the gap and above the vibrations, and the polarisability is by Clausius and Mossotti's relation. A single permittivity is a mean over directions, and the single index and the reflectance follow from the mean electronic permittivity. The principal indices are listed lowest first, and the birefringence is their spread.", "Tensors have x along a and y in the plane of a and b, and a Born tensor is that of the atom at its site's listed position, with a row for each direction of the field. An element's sites are numbered in the structure's order.", "The structure's stability wasn't tested in HSE06.", "The remaining notes are on the crystal's structure and ground state.", "Pr is calculated as trivalent, with its 4f electrons held in the core, so their moment and levels are left out. Its PAW file is pslibrary's, regenerated with an added f projector that was set by agreement with VASP.", "Pr's filled 4f level can really lie above the anions' bands, and narrow the gap greatly.", "The gap in r²SCAN is usually too narrow, unless a real 4f level lies inside it."], "values": {"electronic_permittivity": 4.55, "refractive_index": 2.13, "principal_refractive_indices": [2.092, 2.141, 2.168], "birefringence": 0.075, "reflectance_below_the_gap": 0.131, "electronic_polarisability_Å3_per_formula_unit": 27.4, "electronic_permittivity_tensor": [[4.58, 0, 0], [0, 4.38, 0], [0, 0, 4.7]], "born_charges_e": [{"site": "Ba", "mean": 2.95, "tensor": [[2.48, 0, 0], [0, 3.4, 0], [0, 0, 2.97]]}, {"site": "Pr1", "mean": 4.04, "tensor": [[4.43, 0, 0], [0, 3.75, 0], [0, 0, 3.95]]}, {"site": "Pr2", "mean": 3.96, "tensor": [[4.3, 0, 0], [0, 3.16, 0], [0, 0, 4.42]]}, {"site": "Ti1", "mean": 5.97, "tensor": [[6.45, 0, 0], [0, 5.26, 0.03], [0, -0.12, 6.2]]}, {"site": "Ti2", "mean": 5.34, "tensor": [[5.26, 0, 0], [0, 5.04, 0.28], [0, -0.01, 5.73]]}, {"site": "O1", "mean": -2.97, "tensor": [[-5.23, 0, 0], [0, -1.68, 0.12], [0, 0.08, -1.99]]}, {"site": "O2", "mean": -2.83, "tensor": [[-1.75, 0, 0], [0, -1.69, 0], [0, 0, -5.04]]}, {"site": "O3", "mean": -2.83, "tensor": [[-2.36, 0, 0], [0, -1.85, 0], [0, 0, -4.28]]}, {"site": "O4", "mean": -3.0, "tensor": [[-2.24, 0, 0], [0, -1.77, 0], [0, 0, -4.97]]}, {"site": "O5", "mean": -2.8, "tensor": [[-2.48, 0, 0], [0, -3.57, -0.27], [0, -0.41, -2.34]]}, {"site": "O6", "mean": -2.44, "tensor": [[-1.47, 0, 0], [0, -4.04, -0.25], [0, -0.49, -1.82]]}, {"site": "O7", "mean": -2.76, "tensor": [[-4.35, 0, 0], [0, -1.72, 0.06], [0, -0.01, -2.2]]}]}, "structure": {"cell": {"a": 3.906, "b": 28.292, "c": 7.654}, "sites": [["Ba", "4c", 0, 0.2583, 0.25], ["Pr", "4c", 0, 0.4271, 0.25], ["Pr", "4c", 0, 0.5799, 0.25], ["Ti", "4a", 0, 0, 0], ["Ti", "8f", 0, 0.1468, 0.505], ["O", "4b", 0, 0.5, 0], ["O", "4c", 0, 0.1456, 0.25], ["O", "4c", 0, 0.8759, 0.25], ["O", "4c", 0, 0.9852, 0.25], ["O", "8f", 0, 0.0668, 0.0459], ["O", "8f", 0, 0.2077, 0.5443], ["O", "8f", 0, 0.3679, 0.0072]], "relaxed_in": "r²SCAN", "starting_structure": "a calculated one from the Materials Project"}, "ground_state": {"method": "r²SCAN", "program": "our DFT code", "energy_above_hull_meV_per_atom": 4, "magnetic_order_without_4f_moments": "none"}, "run_times": {"this_property": ["Our DFT code, HSE06 single point (32 atoms, 15 k-points): 3.6 min on 16 vCPUs (Intel Xeon).", "Our DFT code, HSE06 DFPT permittivity and Born charges with their ground state (32 atoms, 15 k-points): 14 min on 32 vCPUs (Intel Xeon).", "Together these used 8.6 vCPU-hours."]}}